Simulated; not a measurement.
{"material": "amorphous Si₆₅La₃₅ oxynitride with 65% N", "nominal_atomic_percent": {"La": 14.72, "N": 37.66, "O": 20.28, "Si": 27.34}, "how_its_cells_were_made": "The learned potential PET-MAD-S 1.6 cooled 6 melts of about 100 atoms (starting temperature 3500 to 4100 K) at 77 to 91 K/ps, with its pressure corrected to DFT's, to 45% of their starting temperature, and then to 300 K in a few ps. VASP, in r²SCAN+rVV10 without spin, then relaxed each glass's atoms and volume at 0 K. Springs kept the hot anions from pairing. So fast a quench leaves more disorder than a real glass has, and the composition may really crystallise or unmix.", "cell": "Number 4 of 6. One cell's values scatter about the glass's.", "atoms_in_the_cell": {"La": 14, "N": 38, "O": 20, "Si": 28}, "structure": {"method": "A learned potential's quench, last relaxed in r²SCAN+rVV10 by our DFT code.", "cubic_cell_side_angstrom": 10.973, "positions_angstrom": {"La": [[4.89, 8.08, 0.45], [10.11, 7.47, 4.21], [4.9, 1.05, 1.13], [6.61, 5.23, 10.22], [1.65, 2.03, 7.14], [9.82, 7.76, 8.55], [7.85, 10.76, 3.13], [5.22, 4.7, 3.51], [9.63, 0.18, 10.64], [10.23, 4.28, 10.17], [1.0, 4.95, 3.05], [2.24, 9.57, 9.58], [4.67, 9.42, 5.54], [8.76, 3.14, 5.12]], "N": [[3.58, 9.95, 0.55], [3.8, 1.89, 8.6], [1.51, 4.35, 6.43], [6.34, 0.59, 8.45], [0.86, 10.03, 1.31], [8.39, 2.35, 9.63], [6.24, 2.75, 5.18], [10.05, 0.98, 3.41], [2.77, 9.06, 3.38], [7.3, 4.96, 6.01], [2.63, 7.13, 10.23], [7.52, 1.03, 1.08], [3.34, 6.59, 1.97], [10.9, 2.04, 0.62], [5.1, 6.97, 9.18], [1.76, 0.47, 4.74], [10.62, 0.82, 6.28], [9.76, 5.16, 7.63], [2.42, 9.05, 6.13], [0.41, 7.08, 6.67], [1.68, 4.81, 0.59], [1.31, 2.65, 3.05], [8.41, 10.25, 5.57], [8.86, 10.29, 8.29], [6.58, 8.84, 7.09], [6.13, 3.41, 8.07], [3.03, 6.48, 7.43], [5.04, 7.38, 3.93], [6.92, 6.89, 1.69], [9.36, 5.88, 2.34], [0.1, 9.52, 4.48], [3.93, 4.55, 9.78], [0.71, 7.17, 1.5], [8.27, 1.8, 6.93], [2.52, 6.51, 4.83], [5.82, 2.78, 10.6], [7.58, 6.54, 8.4], [4.43, 4.52, 5.93]], "O": [[1.02, 0.58, 9.59], [6.79, 8.96, 9.54], [4.08, 10.1, 8.16], [2.69, 2.31, 0.1], [8.15, 3.87, 0.71], [7.51, 8.27, 4.21], [9.35, 8.52, 1.57], [2.92, 0.57, 2.39], [6.13, 9.31, 2.24], [8.88, 6.51, 10.71], [4.54, 0.79, 6.27], [4.14, 3.76, 1.6], [9.9, 3.45, 2.64], [10.75, 8.82, 10.32], [8.67, 7.38, 6.23], [0.89, 3.04, 9.25], [7.4, 3.98, 3.16], [10.38, 5.18, 5.0], [5.58, 0.34, 3.97], [3.79, 2.25, 4.17]], "Si": [[8.62, 6.98, 1.29], [4.68, 0.62, 7.97], [8.25, 5.81, 7.04], [2.06, 6.49, 0.76], [7.18, 10.09, 8.36], [3.1, 3.93, 0.34], [6.37, 7.88, 3.01], [10.84, 2.08, 2.36], [1.2, 1.95, 10.46], [0.1, 5.37, 6.51], [0.04, 8.6, 1.0], [7.35, 2.09, 8.28], [7.8, 8.74, 5.83], [2.99, 5.24, 6.18], [1.76, 9.67, 4.68], [7.43, 2.37, 0.07], [4.81, 3.09, 9.2], [5.96, 3.95, 6.38], [8.62, 4.39, 2.23], [9.08, 0.32, 6.81], [2.45, 10.02, 1.86], [3.37, 7.37, 3.47], [5.12, 1.58, 4.92], [2.03, 7.44, 6.36], [10.92, 0.25, 4.7], [6.38, 7.7, 8.44], [2.41, 1.55, 3.6], [3.55, 6.23, 9.08]]}}, "density": {"method": "The volume that VASP's r²SCAN+rVV10 gave after the learned potential's quench.", "known_error": "It was 4% from the measured density (root mean square) in 45 oxide glasses and dense films.", "g_per_cm3": 4.5}, "thermal_conductivity": {"method": "Calculated by the harmonic theory of Allen and Feldman, in r²SCAN+rVV10 without spin, by our plane-wave PAW DFT code. That relaxed the cell's atoms again at its volume, to 0.003 eV/Å, and found its force constants by perturbation theory, at 500 eV and Γ. They were interpolated to 4×4×4 wavevectors, with the long-ranged forces of the Born charges. A mode's diffusivity sums its couplings to the others by the heat flux, and we gave that sum's delta function a Gaussian's standard deviation of 1.4 meV, which is four spacings of the lower half of the modes. The modes have Bose–Einstein statistics, and the structure is frozen at every temperature. Anharmonicity, the long free paths of sound waves, any electrons' heat and a film's interfaces are left out.", "known_error": "It usually reads low, and it failed its check on films. For about 55 bulk oxide glasses at room temperature, it gave a median 0.8 of the measured value, and 0.65 to 1.1 for eight in ten. About a quarter of those were measured as diffusivities, which we multiplied by our own heat capacities. For 19 oxide and nitride films the median was 0.8 too, but that range was 0.5 to 1.6, and it predicted the changes between one laboratory's films no better than assuming none. In–Zn and In–Ga–Zn oxides read 0.45 to 0.75, and no oxide of Hf or Zr could be checked. Other temperatures are nearly unchecked, and the cold values can be much lower still, as Si₃N₄'s was at 100 K.", "at_300_k_w_per_m_k": 0.766, "along_x_y_and_z_at_300_k_w_per_m_k": [0.826, 0.763, 0.711], "by_temperature_w_per_m_k": {"100 K": 0.347, "150 K": 0.502, "200 K": 0.618, "250 K": 0.703, "300 K": 0.766, "400 K": 0.851, "500 K": 0.902, "600 K": 0.934}}, "dielectric_response": {"method": "Perturbation theory in r²SCAN+rVV10 by our DFT code, on a shifted 2×2×2 mesh, with the ions' part from the harmonic modes at Γ. One soft mode can dominate that part in a cell.", "known_error": "These weren't themselves checked against measurements. In 356 oxide cells both constants were a median 2% above those of a method in VASP, whose static constant erred by about 25% against measured oxides. That one was 1.6 to 1.8 times too high for five of nine films with much La or Zr, and only 0.4 to 0.6 of the four highest measured constants, those of Nb₂O₅, SrTa₂O₆, LaLuO₃ and a bismuth borate.", "electronic_dielectric_constant": 4.43, "static_dielectric_constant": 16.8, "mean_born_charges_e": {"La": 4.11, "N": -2.65, "O": -2.28, "Si": 3.18}}, "run_times": ["r²SCAN+rVV10 relaxation, perturbation theory with a field and Allen–Feldman sums in our DFT code (100 atoms): 403 s on 16 vCPUs (AMD EPYC)."]}